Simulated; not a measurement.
{"formula": "Sc3Pd2Ga4", "space_group": "C2/m", "property": "Bader charges", "method": {"name": "r²SCAN, with Bader's analysis of the density", "program": "our DFT code", "known_error": "In our tests on over 100 crystals, our DFT code's and VASP's mean charges of an element differed by 0.01 e in the median, and by about 0.3 e at most, in perchlorates, where our DFT code's match a calculation with all the electrons."}, "notes": ["Sites are numbered by element in the order of the structure's list, and are given only where an element's atoms differ by 0.05 e or more.", "A Bader charge is not an oxidation state: in a salt it's usually smaller, and in an alloy it also counts how the atoms share the space.", "Our own script averages the atoms' charges, and gives any maximum of the density on a bond between two like atoms of a non-metal or metalloid to those atoms.", "Electrons between the atoms, as in an electride, count as an atom's unless the density has a maximum there."], "values": {"mean_charges_e": {"Sc": 1.54, "Pd": -1.36, "Ga": -0.48}, "charges_of_unlike_sites_e": {"Ga1": -0.39, "Ga2": -0.57}, "mean_basin_volumes_Å3": {"Sc": 11.4, "Pd": 22.6, "Ga": 19.1}}, "structure": {"cell": {"a": 9.769, "b": 4.362, "c": 8.262, "beta": 117.65}, "sites": [["Sc", "2a", 0, 0, 0], ["Sc", "4i", 0.3386, 0, 0.3282], ["Pd", "4i", 0.3888, 0, 0.7239], ["Ga", "4i", 0.0871, 0, 0.4184], ["Ga", "4i", 0.3081, 0, 0.9738]], "relaxed_in": "r²SCAN", "starting_structure": "a calculated one from the Alexandria database"}, "ground_state": {"method": "r²SCAN", "program": "our DFT code", "energy_above_hull_meV_per_atom": 29, "magnetic_order": "none"}, "run_times": {"this_property": ["Our DFT code, r²SCAN single point with Bader charges (9 atoms, 576 k-points): 10 s on 16 vCPUs (AMD EPYC)."]}}